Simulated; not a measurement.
{"step": "CH3CHCHC* → CH2CHCHC* + H*", "face": "tetragonal WSi₂(112)", "about": "Part of a network of reactions for the thermal atomic layer deposition of WSi2 on itself. The slab was cut from the crystal at rev-vdW-DF2's lattice (a = 3.226, c = 7.858 Å), and is 8.4 Å thick, with its lowest 57% of atoms held and Si outermost. In rev-vdW-DF2 it had the lowest surface energy of 19 endings of 9 low-index faces that aren't polar, each in its smallest cell, at chemical potentials midway between those of the film's equilibria with its two neighbouring solids. In rev-vdW-DF2's tests of this slab with Cl, CO and an adatom, a finer k-mesh than the energies' moved an energy of adsorption by up to 0.005 eV (0.3%), a wider cell (where the site was the same) by 0.04 eV (2.4%), and more held layers by 0.09 eV (5.5%), where the percentages are of those energies' mean size. Its outer atoms shift off their symmetric places, in patterns that lie within 0.02 eV a cell of one another. The film is taken to be this form of the crystal, though it may grow in another, or be amorphous.", "method": "Plane-wave PAW DFT in our DFT code. rev-vdW-DF2 made the structures and vibrations, from starts that learned potentials proposed, and r²SCAN+rVV10, optB88-vdW and RPBE are single points on those structures. optB88-vdW is close kin to rev-vdW-DF2, so their agreement shows little, and RPBE has no dispersion, so it binds large fragments too weakly. A star marks what is adsorbed. Each fragment is alone in its cell on a clean face, where a film that grows is crowded and rough. Energies are electronic, with no zero-point energy unless they say so. The slab is W24Si60, with its lowest 48 atoms held, in a cell of 1.24 nm² by 25 Å, with a dipole correction. Its k-mesh is 2×2 shifted for structures and 3×3 for energies, which are extrapolated from a Gaussian smearing of 0.2 eV. Each energy had a search for lower electronic states. rev-vdW-DF2's also tested for a magnet, and the other methods have spin only where it found one. Wavenumbers are with the slab held still, so by the reduced mass the stretch of a bond to one of its atoms is too low, by up to about half where that atom is much the lighter. Reactants and products are each at their lowest found, and apart, from runs that aren't among those timed here. Atoms count as bonded within 1.22 times the sum of their covalent radii plus 0.1 Å, and hollows of different stacking aren't told apart.", "search": "The learned potential PET-MAD began 18 scans and 40 guesses with the bonds half made, and refined the lowest, which it also tried at 24 other places. Another learned potential climbed from 32 copies of the lowest tops. DFT tried 3 of the lowest paths, and a lower one may exist. Moves between sites and conformers are taken to be faster than the step. One calculator jumped between all these structures, which is the likely cause of any warning on its trajectory's energy.", "known_errors": ["Against 15 barriers of small molecules on Ru, Rh, Ir and NiAl, derived from measurements (three are those of functionals that match molecular beams, one of them RPBE), the mean absolute error was 0.41 eV (46% of the mean size) in rev-vdW-DF2, 0.50 (55%) in r²SCAN+rVV10, 0.35 (39%) in optB88-vdW and 0.16 (18%) in RPBE. On average rev-vdW-DF2 put the 7 from the gas 0.56 eV (77%) too low, the 5 splittings on the surface 0.29 eV (31%) too low and the 3 recombinations 0.28 eV (22%) too high. In rev-vdW-DF2, 29 differences between them of over 0.2 eV (0.87 on average) were 58% off, and 86% had the right sign. So rev-vdW-DF2 missed our pass mark (0.2 eV and 25%, with differences under 50% off and 85% right in sign). RPBE met it. Trends between faces are barely tested. No measured case had a halogen, a precursor or a large ligand, or was on Mo or a silicide.", "A random 162 steps were searched again on PET-MAD alone, about three times as hard and from another seed. In rev-vdW-DF2 its top was over 0.1 eV lower (about 14% of a typical barrier) in 24, and that much higher in 11. Only 10 of the lower ones were converged saddles that lead to the products, and those were at most 0.5 eV lower.", "As a test of the program alone, VASP made r²SCAN+rVV10 single points on the same structures for 1099 steps of smaller fragments without spin. Its barriers differed from our DFT code's by a mean 0.004 eV (0.6% of their mean size), and by at most 0.03."], "outcome": "The top is a saddle that was converged on DFT's forces, with a negative curvature along its mode. DFT relaxations from its two sides gave the structures before and after it. Those could stop at 0.05 eV/Å, so either may be a shelf and no true minimum.", "top_above_the_reactants_eV": {"rev-vdW-DF2": 1.19, "r²SCAN+rVV10": 1.29, "optB88-vdW": 1.14, "RPBE": 1.25, "range": "0.15 eV, 12% of their mean size (0.15 eV without RPBE)"}, "reaction_energy_eV": {"rev-vdW-DF2": -0.16, "r²SCAN+rVV10": -0.18, "optB88-vdW": -0.23, "RPBE": -0.23, "range": "0.07 eV, 35% of their mean size (0.07 eV without RPBE)", "signs": "agree"}, "rates": {"about": "By transition-state theory, at kT/h over the highest in free energy of the top and the two sides, with no tunnelling, diffusion or count of equivalent paths. Where two fragments meet, a constant is per site, and is to be multiplied by both coverages. The adsorbate's atoms vibrate harmonically on a rigid slab, with imaginary modes and those under 50 cm⁻¹ raised to that, which understates the entropy of what is loosely bound.", "°C": [200, 300, 400], "forward": {"rev-vdW-DF2_zero_point_change_to_the_top_eV": -0.15, "rev-vdW-DF2_prefactor_over_the_top_at_300_°C_per_s": "5.7e+12", "log10_rate_constant_per_s": {"rev-vdW-DF2": [1.6, 3.6, 5.0], "r²SCAN+rVV10": [0.5, 2.7, 4.2], "optB88-vdW": [2.1, 4.0, 5.4], "RPBE": [0.9, 3.0, 4.5], "range": [1.6, 1.3, 1.2], "range_without_RPBE": [1.6, 1.3, 1.2]}}, "backward": {"rev-vdW-DF2_zero_point_change_to_the_top_eV": -0.03, "rev-vdW-DF2_prefactor_over_the_top_at_300_°C_per_s": "5.9e+12", "log10_rate_constant_per_s": {"rev-vdW-DF2": [-1.3, 1.2, 2.9], "r²SCAN+rVV10": [-2.6, 0.1, 2.0], "optB88-vdW": [-1.5, 1.0, 2.8], "RPBE": [-2.6, 0.1, 2.0], "range": [1.3, 1.1, 0.9], "range_without_RPBE": [1.3, 1.1, 0.9]}}}, "in_rev-vdW-DF2": {"apart": {"CH3CHCHC*": "C to 2 Si and 1 W; C to 1 W; C to 1 Si", "CH2CHCHC*": "C to 2 Si and 1 W; C to 1 Si", "H*": "H to 1 Si"}, "along_the_path": {"before": {"eV_against_the_top_on_the_structures_mesh": -0.52, "parting_C6–H9_Å": 1.1, "bonded": "C to 2 Si and 1 W"}, "top": {"eV_against_the_top_on_the_structures_mesh": 0.0, "parting_C6–H9_Å": 1.49, "bonded": "C to 2 Si and 1 W; H to 1 Si"}, "after": {"eV_against_the_top_on_the_structures_mesh": -0.39, "parting_C6–H9_Å": 2.63, "bonded": "C to 2 Si and 1 W; H to 1 Si"}}, "at_the_top": {"bonds_to_the_slab_Å": {"C1–Si(s)": [1.85, 1.86], "C1–W(s)": [2.36], "H9–Si(s)": [1.66]}, "own_bonds_Å": {"C1–C2": 1.42, "C2–H3": 1.1, "C2–C4": 1.4, "C4–H5": 1.09, "C4–C6": 1.4, "C6–H7": 1.09, "C6–H8": 1.09}, "bader_charge_e": -1.85, "bader_charges_e": {"C1": -1.58, "C2": -0.04, "H3": 0.02, "C4": -0.01, "H5": 0.03, "C6": -0.05, "H7": 0.04, "H8": 0.04, "H9": -0.31}, "work_function_eV": {"clean": 4.63, "with_it": 4.25}, "d_band_centre_of_the_bonded_atoms_when_clean_eV": -0.31, "largest_move_of_a_slab_atom_Å": 0.38, "wavenumbers_cm-1": "720i 94 169 248 274 312 400 465 564 584 754 815 888 940 981 1054 1189 1199 1280 1294 1350 1451 1547 2965 3017 3044 3107", "structure_Å": "C1 0.00 0.00 0.61; C2 -0.42 -0.85 1.66; H3 0.35 -1.51 2.10; C4 -1.70 -0.97 2.20; H5 -2.50 -0.31 1.84; C6 -2.04 -2.17 2.83; H7 -1.25 -2.73 3.36; H8 -3.05 -2.35 3.19; H9 -1.95 -3.10 1.67; W(s) -0.18 -1.56 -1.15; Si(s) -1.10 0.99 -0.49; Si(s) 1.78 -0.01 0.06; Si(s) -1.65 -3.31 0.05"}}, "doubts": ["Some of these results are doubtful; see the notes after them."], "notes_on_the_results": {"doubts": ["CH2CHCHC* moves distant atoms of the slab by up to 0.41 Å, so its energy may include a change of the face itself."]}, "run_times": ["a search for a fragment's poses with the learned potential PET-MAD (93 atoms): 578 s on 16 vCPUs (Intel Xeon).", "a search for a step's saddles with the learned potential PET-MAD (93 atoms): 1,627 s on 16 vCPUs (Intel Xeon).", "rev-vdW-DF2 search for a saddle and its ends in our DFT code, with the learned potential PET-MAD choosing the steps (93 atoms): 578 s on 16 vCPUs (AMD EPYC).", "rev-vdW-DF2 relaxation of a slab in our DFT code (84 atoms): 26 s on 16 vCPUs (AMD EPYC).", "rev-vdW-DF2 single point on a slab in our DFT code, with a search for lower electronic states, 3 runs (84 to 93 atoms): 16 to 194 s each on 16 vCPUs (AMD EPYC).", "r²SCAN+rVV10 single point on a slab in our DFT code, with a search for lower electronic states, 2 runs (84 to 93 atoms): 82 to 109 s each on 16 vCPUs (AMD EPYC).", "optB88-vdW single point on a slab in our DFT code, with a search for lower electronic states, 2 runs (84 to 93 atoms): 29 to 56 s each on 16 vCPUs (AMD EPYC, Intel Xeon).", "RPBE single point on a slab in our DFT code, with a search for lower electronic states, 2 runs (84 to 93 atoms): 19 to 32 s each on 16 vCPUs (AMD EPYC).", "searches for saddles and their ends with a learned potential, and not DFT (93 atoms): 32 s on one shared H100.", "rev-vdW-DF2 force constants of an adsorbate by finite differences in our DFT code, 2 runs (93 atoms): 315 to 517 s each on 16 vCPUs (AMD EPYC, Intel Xeon)."]}